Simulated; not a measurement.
{"formula": "Cs2GeSe4", "space_group": "C2/m", "property": "band gap under pressure", "method": {"name": "r²SCAN+rVV10, from cells of slightly less and more volume with the shape and atoms relaxed, at 0 K", "program": "dft", "known_error": "In our tests of r²SCAN on nine mostly stiff crystals without moments, the gap's dE/d ln V was on average 1.0 eV from the measured one and its dE/dP 7 meV per GPa, though a soft crystal's error per GPa can be many times that."}, "notes": ["The remaining notes are on the crystal's structure and ground state.", "The gap in r²SCAN+rVV10 is typically 20 to 30% too narrow, by our tests."], "caution": "Some of these results are doubtful; see the notes after them.", "structure": {"cell": {"a": 15.293, "b": 7.615, "c": 10.082, "beta": 121.8}, "sites": [["Cs", "4i", 0.0897, 0, 0.3555], ["Cs", "4i", 0.3407, 0, 0.2157], ["Ge", "4i", 0.3415, 0, 0.7966], ["Se", "4i", 0.182, 0, 0.7689], ["Se", "4i", 0.3736, 0, 0.5995], ["Se", "8j", 0.0863, 0.2489, 0.0319]], "relaxed_in": "r²SCAN+rVV10", "starting_structure": "a calculated one from the Materials Project"}, "values": {"gap_slope_with_pressure_meV_per_GPa": -59.1, "gap_slope_with_log_volume_eV": 0.96, "least_direct_gap_slope_with_log_volume_eV": 2.03, "hydrostatic_bulk_modulus_GPa": 16.3}, "ground_state": {"method": "r²SCAN+rVV10", "program": "dft", "energy_above_hull_meV_per_atom": 0, "band_gap_eV": 2.0, "magnetic_order": "none"}, "notes_on_the_results": {"notes": ["With 2% less and more volume (steps of 0.02 in ln V), and the shape and atoms relaxed, the pressure changes by +0.35 and −0.30 GPa, which is a bulk modulus of 16.3 GPa. Each 1% of volume changes a by 0.29%, b by 0.37% and c by 0.37%, and the angles too.", "The r²SCAN+rVV10 gap changes by −19 meV when squeezed and by +19 meV when stretched, so dE/d ln V is 0.96 eV and dE/dP is −59.1 meV per GPa.", "The least direct gap changes by −41 meV when squeezed and by +40 meV when stretched, so its dE/d ln V is 2.03 eV and its dE/dP is −125.2 meV per GPa.", "A slope of under 1 eV in the volume is within the method's error, so even its sign is unsure.", "The remaining notes are on the crystal's structure and ground state.", "Learned potentials relaxed some other structures of this formula and put them higher, and DFT didn't calculate them, so one may still be lower."]}, "run_times": {"this_property": ["r²SCAN+rVV10 relaxation in a fixed cell, 7 runs (14 atoms, 96 k-points): from 15 s (1 step) to 42 s (6 steps) on 16 vCPUs (AMD EPYC), summing to 3.6 min.", "r²SCAN+rVV10 single point with band energies, 3 runs (14 atoms, 24 k-points, bands at 51 k-points): 15 to 16 s each on 16 vCPUs (AMD EPYC), summing to 46 s.", "Together these used 70 vCPU-minutes."]}}